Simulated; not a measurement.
{"formula": "Ag2CdSnSeS3", "space_group": "Cm", "property": "surface energy and band edges", "of": {"face": "(1 1 -2)", "terminations": ["Ag, with S at 0.48 Å beneath it as cut", "Se, with Sn at 0.48 Å beneath it as cut"]}, "method": {"name": "r²SCAN+rVV10 on a slab, with HSE06 for the band edges that are marked so", "program": "dft", "known_error": "In our tests on ten faces, ionisation energies were on average 0.4 eV off in HSE06 and 0.8 in r²SCAN, and up to 1.1 and 1.7 too low (MgO), and seven faces' affinities 0.3 and 0.4 eV off on average, and up to 0.9 and 1.2; the surface energy is untested."}, "notes": ["The cut breaks 3.3 Ag–S (2.51 to 2.53 Å), 3.3 Ag–Se (2.67 Å), 1.6 Cd–S (2.55 Å) and 1.6 Sn–S (2.42 Å) bonds per nm², for the two new faces together.", "The slab's two sides differ, so its energy and stress are their means, and any pair of numbers is in the order of the terminations.", "The slab is bare and stoichiometric. A learned potential (PET-OMat) chose its cut and starting positions, from which r²SCAN+rVV10 relaxed it, with its middle held. A reconstruction may have been missed.", "The values leave out spin–orbit coupling.", "The remaining notes are on the crystal's structure and ground state.", "r²SCAN+rVV10 puts Cu's and Ag's filled d levels too high, so such a compound's gap is typically 0.6 to 1.1 eV too narrow, and can close."], "caution": "Some of these results are doubtful; see the notes after them.", "values": {"mean_surface_energy_J_per_m2": 0.55, "ionisation_energy_eV": [5.75, 5.61], "electron_affinity_eV": [5.27, 5.13], "ionisation_energy_hse06_eV": [6.16, 5.98], "electron_affinity_hse06_eV": [5.03, 4.85], "mean_tensile_surface_stress_averaged_over_directions_N_per_m": 0.3, "outer_atoms_move_out_from_slab_middle_A": [{"Ag": -1.08}, {"Se": -0.12}]}, "structure": {"cell": {"a": 8.214, "b": 8.092, "c": 7.252, "beta": 124.16}, "sites": [["Ag", "4b", 0, 0.2295, 0], ["Cd", "2a", 0.4849, 0, 0.481], ["Sn", "2a", 0.9853, 0, 0.4856], ["Se", "2a", 0.3576, 0, 0.7452], ["S", "2a", 0.8603, 0, 0.7182], ["S", "4b", 0.3681, 0.261, 0.2417]], "relaxed_in": "r²SCAN+rVV10", "starting_structure": "a calculated one from the Open Quantum Materials Database", "slab": {"atoms": 48, "thickness_A": 19.7, "surface_cell": {"a": 5.77, "b": 10.89, "gamma": 104.5}}}, "ground_state": {"method": "r²SCAN+rVV10", "program": "dft", "energy_above_hull_meV_per_atom": 23, "magnetic_order": "none"}, "notes_on_the_results": {"notes": ["Relaxing moves Ag atoms by up to 1.2 Å, so the values are of a face that has rearranged, and may no longer end as it was cut.", "Another cut of this face, which the learned potential puts about as low or lower, wasn't calculated to the end or failed a check."]}, "run_times": {"this_property": ["The learned potential PET-OMat, first guess at the structure, which DFT may not use (8 atoms): 15 s on 4 vCPUs (Intel Xeon).", "The learned potential PET-OMat, screening and relaxations of candidate slabs, 4 runs (at most 128 atoms): from 34 s (1 face) to 3.3 min (14 faces) on 16 vCPUs (Intel Xeon), summing to 5.7 min.", "r²SCAN+rVV10 single point, 18 runs: from 19 s (16 atoms, 99 k-points) to 8.0 min (96 atoms, 25 k-points, cell with vacuum) on 16 vCPUs (AMD EPYC), summing to 35 min.", "r²SCAN+rVV10 single point, 4 runs (8 atoms): from 18 s (150 k-points) to 33 s (165 k-points) on 4 vCPUs (AMD EPYC), summing to 1.8 min.", "r²SCAN+rVV10 relaxation in a fixed cell, 5 runs (cell with vacuum): from 47 s (24 atoms, 16 k-points, 5 steps) to 1.9 min (48 atoms, 12 k-points, 7 steps) on 16 vCPUs (AMD EPYC), summing to 6.6 min.", "r²SCAN+rVV10 single point with band energies, 2 runs (48 atoms, 15 k-points, bands at 22 k-points, cell with vacuum): 1.8 to 2.2 min each on 16 vCPUs (AMD EPYC).", "r²SCAN+rVV10 single point with band energies, 2 runs (8 atoms, bands at 1 k-point): 12 s (75 k-points) and 15 s (100 k-points) on 4 vCPUs (AMD EPYC).", "HSE06 single point with band energies (8 atoms, 75 k-points, bands at 1 k-point): 32 s on 16 vCPUs (AMD EPYC).", "HSE06 single point, 2 runs (32 atoms, 6 k-points, cell with vacuum): 15 to 16 min each on 16 vCPUs (AMD EPYC).", "Together these used 22 vCPU-hours.", "These runs were for 6 cuts of its faces together."]}}